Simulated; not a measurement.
{"formula": "K4(CO3)2·3H2O", "space_group": "C2/c", "property": "Bader charges", "method": {"name": "r²SCAN+rVV10, with Bader's analysis of the density", "program": "our DFT code", "known_error": "In our tests on over 100 crystals, our DFT code's and VASP's mean charges of an element differed by 0.01 e in the median, and by about 0.3 e at most, in perchlorates, where our DFT code's match a calculation with all the electrons."}, "notes": ["A Bader charge is not an oxidation state: in a salt it's usually smaller, and in an alloy it also counts how the atoms share the space.", "Our own script averages the atoms' charges, and gives any maximum of the density on a bond between two like atoms of a non-metal or metalloid to those atoms.", "The remaining notes are on the crystal's structure and ground state.", "The gap in r²SCAN+rVV10 is typically 20 to 30% too narrow, by our tests."], "values": {"mean_charges_e": {"K": 0.87, "H": 0.62, "C": 2.33, "O": -1.32}, "mean_basin_volumes_Å3": {"K": 18.6, "H": 1.7, "C": 3.3, "O": 16.7}}, "structure": {"cell": {"a": 11.743, "b": 13.552, "c": 7.032, "beta": 120.51}, "sites": [["K", "4e", 0, 0.1135, 0.25], ["K", "4e", 0, 0.8159, 0.25], ["K", "8f", 0.1448, 0.3506, 0.5434], ["H", "8f", 0.0689, 0.453, 0.8481], ["H", "8f", 0.1771, 0.0275, 0.6287], ["H", "8f", 0.2128, 0.0721, 0.0478], ["C", "8f", 0.1913, 0.3249, 0.1509], ["O", "4e", 0, 0.4998, 0.25], ["O", "8f", 0.1047, 0.2693, 0.1546], ["O", "8f", 0.1478, 0.041, 0.08], ["O", "8f", 0.1748, 0.3566, 0.9643], ["O", "8f", 0.2033, 0.1506, 0.6663]], "relaxed_in": "r²SCAN+rVV10", "starting_structure": "a measured one from the Crystallography Open Database"}, "ground_state": {"method": "r²SCAN+rVV10", "program": "our DFT code", "energy_above_hull_meV_per_atom": 0, "magnetic_order": "none"}, "run_times": {"this_property": ["Our DFT code, r²SCAN+rVV10 single point with Bader charges (42 atoms, 90 k-points): 23 s on 16 vCPUs (AMD EPYC)."]}}